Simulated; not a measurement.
{"formula": "C10H9N", "space_group": "P2_1/c", "property": "Bader charges", "method": {"name": "r²SCAN+rVV10, with Bader's analysis of the density", "program": "our DFT code", "known_error": "In our tests on over 100 crystals, our DFT code's and VASP's mean charges of an element differed by 0.01 e in the median, and by about 0.3 e at most, in perchlorates, where our DFT code's match a calculation with all the electrons."}, "notes": ["Sites are numbered by element in the order of the structure's list, and are given only where an element's atoms differ by 0.05 e or more.", "A Bader charge is not an oxidation state: in a salt it's usually smaller, and in an alloy it also counts how the atoms share the space.", "Our own script averages the atoms' charges, and gives any maximum of the density on a bond between two like atoms of a non-metal or metalloid to those atoms.", "The remaining notes are on the crystal's structure and ground state.", "In a crystal of molecules, the gap in r²SCAN+rVV10 was typically 35 to 45% narrower than by G₀W₀ in our tests."], "values": {"mean_charges_e": {"C": 0.08, "H": 0.06, "N": -1.29}, "charges_of_unlike_sites_e": {"C1": -0.05, "C2": 0.49, "C3": -0.02, "C4": -0.05, "C5": -0.03, "C6": -0.05, "C7": -0.04, "C8": 0.61, "C9": -0.05, "C10": -0.03, "H1": 0.07, "H2": 0.02, "H3": 0.06, "H4": 0.05, "H5": 0.03, "H6": 0.07, "H7": 0.1, "H8": 0.05, "H9": 0.07}, "mean_basin_volumes_Å3": {"C": 10.3, "H": 6.4, "N": 16.8}}, "structure": {"cell": {"a": 6.058, "b": 7.211, "c": 16.404, "beta": 93.6}, "sites": [["C", "4e", 0.0157, 0.2367, 0.2293], ["C", "4e", 0.0516, 0.1937, 0.1494], ["C", "4e", 0.1126, 0.7615, 0.9195], ["C", "4e", 0.16, 0.2535, 0.8749], ["C", "4e", 0.1807, 0.2005, 0.2919], ["C", "4e", 0.3326, 0.2139, 0.4317], ["C", "4e", 0.3805, 0.1173, 0.2688], ["C", "4e", 0.3974, 0.0761, 0.1851], ["C", "4e", 0.4475, 0.5801, 0.1714], ["C", "4e", 0.471, 0.6289, 0.0915], ["H", "4e", 0.0083, 0.1888, 0.8925], ["H", "4e", 0.0422, 0.6573, 0.959], ["H", "4e", 0.138, 0.6983, 0.7558], ["H", "4e", 0.1501, 0.6165, 0.4575], ["H", "4e", 0.2658, 0.7061, 0.8979], ["H", "4e", 0.2971, 0.5143, 0.1896], ["H", "4e", 0.319, 0.2443, 0.9948], ["H", "4e", 0.3385, 0.6021, 0.0457], ["H", "4e", 0.4523, 0.5107, 0.3341], ["N", "4e", 0.2425, 0.1118, 0.1277]], "relaxed_in": "r²SCAN+rVV10", "starting_structure": "a measured one from the Crystallography Open Database"}, "ground_state": {"method": "r²SCAN+rVV10", "program": "our DFT code", "energy_above_hull_meV_per_atom": 147, "magnetic_order": "none"}, "notes_on_the_results": {"notes": ["The remaining notes are on the crystal's structure and ground state.", "Its volume ends 6% smaller than in the measured structure from which it began. The calculation leaves out thermal and zero-point expansion."]}, "run_times": {"this_property": ["Our DFT code, r²SCAN+rVV10 single point with Bader charges (80 atoms, 60 k-points): 48 s on 16 vCPUs (Intel Xeon)."]}}